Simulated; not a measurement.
{"formula": "Sr6SbSe4", "space_group": "Cmcm", "property": "magnetic ground state among collinear orders", "method": {"name": "r²SCAN+rVV10", "program": "dft", "known_error": "On metals with no moment on V to Ni or in an f shell in our tests, it told rightly whether a magnet has a net moment or is an antiferromagnet in 4 of 7, gave moments to 7 of 18 that have no magnetic order, and made weak magnets' moments several times too large. Its competing phases and elements may have used any of our builds. Put on one zero, their energies agreed within 0.13 meV per atom in nine of ten, but about one magnetic run in fifty ended in another state."}, "notes": ["The moments are spins alone, and a site's is that within a sphere whose radius is about 0.4 of its atom's shortest bond.", "A label such as Sr2 counts that element's sites, in the structure's order.", "The values with spin–orbit coupling rest on a further run, with no atom moved and the spins started along c. All the others leave it out.", "r²SCAN+rVV10 can give a metal moments that are too large, or that the real one lacks, and can choose the wrong order."], "caution": "Some of these results are doubtful; see the notes after them.", "structure": {"cell": {"a": 4.493, "b": 14.499, "c": 22.288}, "sites": [["Sr", "4a", 0, 0, 0], ["Sr", "4c", 0, 0.1703, 0.25], ["Sr", "8f", 0, 0.2715, 0.5866], ["Sr", "8f", 0, 0.4559, 0.1659], ["Sb", "4c", 0, 0.838, 0.25], ["Se", "8f", 0, 0.0925, 0.1226], ["Se", "8f", 0, 0.3621, 0.0421]], "relaxed_in": "r²SCAN+rVV10", "starting_structure": "a calculated one from the Alexandria database"}, "values": {"magnetic_order": "ferromagnetic", "kind_of_order_is_decided_in_this_method": false, "net_moment_μB_per_formula_unit": 1.0, "magnetisation_T": 0.032, "site_moments_μB": {"Sr2": 0.07, "Sr4": 0.05}, "with_spin_orbit": {"net_spin_moment_μB_per_formula_unit": 0.99}, "without_it_on_the_same_k_points": {"net_spin_moment_μB_per_formula_unit": 0.99}, "list_of_orders": [{"order": "parallel spins", "energy_meV_per_magnetic_atom": 0}, {"order": "no moments", "energy_meV_per_magnetic_atom": 87}]}, "ground_state": {"method": "r²SCAN+rVV10", "program": "dft", "energy_above_hull_meV_per_atom": 45}, "notes_on_the_results": {"notes": ["By their coarse meshes of k-points, the list's energies can be several meV off.", "The magnetic order is undecided, since a rougher run with opposed spins, which are slight within the atomic spheres, ended near or below parallel spins and wasn't followed up. The values are for the lowest of the other states.", "No state is clearly lower than this one, of those found from eight collinear starts. The list's distances and energies, per magnetic atom, are from rougher runs with fewer k-points, on the structure relaxed from parallel spins. With the two compared states relaxed and with the full k-points, the best other state lies 85 meV per magnetic atom higher. Most of the moment lies outside the spheres of the atoms that count as magnetic, so these energies aren't couplings between those atoms' spins. One rougher run, whose opposed spins are slight within the atomic spheres, ended 0.9 meV per magnetic atom below parallel spins, and isn't counted among the other states. So parallel spins may lead by less or not at all. The atoms that count as magnetic here are half of the Sr.", "It isn't a half-metal: the majority spin has a gap of 0.08 eV, but the bands that touch have opposite spins.", "The ground state's bands, in r²SCAN+rVV10, touch or overlap only slightly, and that functional can close a real gap."]}}